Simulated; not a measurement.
{"title": "Cl₂ breaking the Si–O back bond of (*O)₃SiF, on amorphous SiO₂ with 4.1 OH per nm², at site 3", "sort": "cleavage of a back bond", "process": "chemical etching, by neutral molecules or atoms in a vacuum, with no ions, light or solvent", "equation": "(*O)₃SiF + Cl₂(g) → (*O)₂SiClF + *OCl", "notation": "A star marks an atom that is bound to the rest of the solid, a dot a dangling bond, and (g) one molecule or atom in the gas.", "surface": "amorphous SiO₂ with 4.1 OH per nm². On the reacting Si atom, F took the place of OH. The values are those of this slab's site 3 alone, and a glass's other sites can differ widely, even with the same formula.", "molecules": ["Cl₂, chlorine"], "series": [{"series": "A molecule breaks one of a surface atom's bonds (the proton's relay: none; the surface: amorphous SiO₂ with 4.1 OH per nm²; the site: 3; the bond: to *O (a back bond); the atom's end groups: F; the atom's bonds to the solid: 3)", "what_changes": "the etchant", "here": "Cl₂"}, {"series": "A molecule breaks one of a surface atom's bonds (the etchant: Cl₂; the proton's relay: none; the atom's end groups: F; the atom's bonds to the solid: 3; the kind of bond: one to the solid)", "what_changes": "the surface and its site", "here": "amorphous SiO₂ with 4.1 OH per nm²; site 3; (*O)₃SiF; bond to *O (a back bond)"}, {"series": "A molecule breaks one of a surface atom's bonds (the etchant: Cl₂; the proton's relay: none; the surface: amorphous SiO₂ with 4.1 OH per nm²; the site: 3; the atom's end groups at first: F; the kind of bond: one to the solid; the earlier steps' gas: HF)", "what_changes": "the number of earlier steps on that atom", "here": "0, (*O)₃SiF, bond to *O (a back bond)"}], "method": {"slab": "The slab was cut from a glass that the learned potential PET-MAD-S 1.6 quenched from the melt, and that r²SCAN+rVV10 relaxed to zero stress. Its lower part is held, and the cut bonds there are capped with H or OH. That potential chose which silanols to condense, and annealed the top, and r²SCAN+rVV10 then chose among several forms. For this record DFT relaxed all but the 34 held atoms of the slab's 100 (Si₂₉H₁₁O₅₉F), in a periodic cell of 12.05 by 12.04 Å at 91° (1.45 nm²) that is 27.5 Å high. The cell's sides and the held atoms' places were set beforehand, with our DFT code, another plane-wave PAW code.", "dft": "Plane-wave PAW DFT in VASP 6.6.1, with a cutoff of 500 eV, the Γ point alone, Gaussian smearing of 0.01 eV and a dipole correction. Each gas is one molecule in a box, at the same cutoff. The PAW datasets are VASP's Cl_h, F_GW_new, H_GW, O_GW_new and Si, whose projectors are applied in real space on slabs. Structures were converged on r²SCAN+rVV10's own forces, to 0.03 eV/Å unless a doubt says otherwise, by our optimiser, in which a learned potential only chooses the next point. Each energy is then a single point from a fresh start, with its total moment held at a whole number. Where a closed shell on a slab had orbitals that polarise easily, or a narrow gap, a start with opposed moments was tried too, and a triplet if that won, if the gap was narrow or, in r²SCAN+rVV10, if one atom had filled and empty levels close together. A molecule with a small gap was tried at other total moments. Other methods began from r²SCAN+rVV10's moments, and on a slab kept an open shell's total. The lowest state is given, and that search can miss a lower one. The values in HSE06-D3(BJ), rev-vdW-DF2 and RPBE are such single points on r²SCAN+rVV10's structures, and not those methods' own minima or saddles. RPBE has no dispersion term, so can put a state that dispersion binds, as it does a large adsorbed molecule, far too high. Short launches in RPBE start each run, seed its spins, and print the charges of r²SCAN+rVV10's orbitals, which they then hold still. Their energies and forces, of which VASP can warn, aren't used. HSE06's exact exchange is on VASP's coarser grid (PRECFOCK = Fast), which by an estimate puts about 1% of such cases off by 0.02 to 0.05 eV, or over 10% of a small value.", "search": "Paths were searched with the potential PET-MAD (PET-MAD-S 1.6, learned from r²SCAN without spin), with D3(BJ) added. From 3 choices of reacting atoms it relaxed 223 poses with the bonds half made, tried to climb from 27 of them to saddles, and drove the bonds from 16 other starts, and found 14 paths, repeats included. 3 of the lowest paths were then tried in DFT. The record gives one that runs downhill from the gas if there is one, and otherwise the lowest, preferring those without side reactions. Each saddle has a negative curvature in DFT, and was followed down on both sides. A lower path, or another reaction altogether, may exist. Any barrier between the gas and the path's start wasn't searched for in DFT. Beside those counts, a second search from 40 new starts, with another learned potential, offered DFT no further path. Paths that begin after some other reaction were refused. The lowest product was also sought by a second search, from new starts.", "clusters": "A value “on a cluster” is the slab's in HSE06-D3(BJ), plus the named method's less HSE06-D3(BJ)'s on H5Cl2FO3Si2, which is cut from each structure around the reacting atoms, with H on its 5 cut bonds. A gas is its own cluster. Those runs are PySCF's, all-electron and scalar-relativistic (X2C), with density fitting and no counterpoise correction. The functionals are in x2c-TZVPPall with added diffuse functions, and the VV10 and rVV10 terms are evaluated on densities that were converged without them. CCSD(T) is on restricted Hartree–Fock orbitals in x2c-TZVPPall, with a frozen core, and without the empty natural orbitals that MP2 and HSE06 hardly fill. MP2 adds those orbitals and the step to x2c-QZVPPall with diffuse functions, without extrapolating. Whatever the cluster leaves out, such as most of a molecule's binding by dispersion, stays the hybrid's. As a test of the cut, the change from r²SCAN+rVV10 to HSE06-D3(BJ) in the reaction energy differs by 0.03 eV between cluster and slab, or 9% of that value. In six steps of deposition, ωB97M-V's values on a cluster lay a mean 0.07 eV (6%) from its values on the whole slab in our DFT code, mostly binding more, and 0.19 eV (25%) for one adsorption.", "zero_point_terms": "They are harmonic, from the vibrations of 8 atoms at and around the reacting bonds, with all the others held. DFT's are from central differences of 0.03 Å, which soften the turning of an X–H, so that a free H₂'s or HF's reads up to about 200i cm⁻¹. "}, "known_errors": ["Where 17 saddles from the same search were set against experiments, mostly for small molecules on silicon and metals, r²SCAN+rVV10's energy from the gas was off by 0.38 eV on average (70% of their mean size), and too low in 16. Against seven measured activation energies of eliminations from silanes, halodisilanes and germanes in the gas, r²SCAN+rVV10 with zero-point terms was off by 0.18 eV on average (8%), and missed our mark on the changes between like reactions (0.28 eV off, or about 100% of their mean size). On those molecules ωB97M-V (7%) and CCSD(T) (5%) met our marks. The highest step of one atom's removal didn't predict the measured activation energies of eight whole etches of Si and SiO₂, and missed our mark. Three of those, all by halogens or their atoms, had a stage for which no path to a stable product was found, and the other five were off by 0.8 eV on average (about 80%). These checks, and any counts of repeated searches, are from calculations in our DFT code, another code. The quickest 26 of 28 steps that were searched afresh in both codes had the same sort of outcome, though in one a search found only a part of the path. Their r²SCAN+rVV10 barriers and other energies differed by a mean 0.018 eV (under 2%), and by at most 0.05 eV but for two reaction energies (0.13 and 0.28 eV), whose searches probably found different products. The other 2 weren't compared.", "In a random 44 steps with a whole barrier, a harder search from another seed moved that by a mean 0.04 eV (3%), and lowered no highest saddle by over 0.05 eV, but in two it found only a barrier 0.3 or 0.5 eV (5 or 48%) higher. Of eight with a partial or stray path, it lowered one by 1.05 eV (75% of those barriers' mean). Of 11 with no barrier, it gave a saddle in one. ", "Energies are electronic ones, extrapolated to no smearing, with no zero-point, thermal or entropy terms and no spin–orbit coupling. They hold for this slab and coverage, and the slab's size wasn't varied for this case."], "doubts": ["In this step both of the molecule's halves form new bonds. A step in which one atom is taken and the rest escapes as a radical wasn't searched, and may be easier.", "This is one patch of 1.5 nm² of one glass, whose sites differ from each other and from other patches'. It has strained small rings, and hollows about 5 Å deep.", "Some of these results are doubtful; see the notes after them."], "reacting_bonds": {"mechanism_searched": "The reacting Si atom gains Cl, and the O atom from which it parts gains Cl.", "site_and_mechanism": "directly", "bonds_to_form": ["Si79–Cl101", "O80–Cl102"], "bonds_to_break": ["Cl101–Cl102", "Si79–O80"]}, "outcome": "One saddle was found on the path.", "values": [{"quantity": "barrier", "definition": "The energy of the saddle less that of the path's start.", "eV": {"r²SCAN+rVV10": 3.05, "CCSD(T) on a cluster": null, "HSE06-D3(BJ)": 3.41, "rev-vdW-DF2": 2.99, "RPBE": 3.15, "ωB97M-V on a cluster": null}, "agreement": "The slab's 3 methods with dispersion span 0.42 eV, or 14% of r²SCAN+rVV10's value.", "zero_point_term_to_add_eV": {"r²SCAN+rVV10": -0.05}}, {"quantity": "saddle's energy from the gas", "definition": "The energy of the saddle less that of the reactants apart. It's negative where the saddle lies below the gas's level.", "eV": {"r²SCAN+rVV10": 2.6, "CCSD(T) on a cluster": null, "HSE06-D3(BJ)": 2.98, "rev-vdW-DF2": 2.56, "RPBE": 3.19, "ωB97M-V on a cluster": null}, "agreement": "The slab's 3 methods with dispersion agree on the sign, and span 0.42 eV, or 16% of r²SCAN+rVV10's value. RPBE, without dispersion, has the same sign as r²SCAN+rVV10.", "zero_point_term_to_add_eV": {"r²SCAN+rVV10": -0.04}}, {"quantity": "reverse barrier", "definition": "The energy of the saddle less that of the path's end.", "eV": {"r²SCAN+rVV10": 2.23, "CCSD(T) on a cluster": null, "HSE06-D3(BJ)": 2.55, "rev-vdW-DF2": 2.12, "RPBE": 2.18, "ωB97M-V on a cluster": null}, "agreement": "The slab's 3 methods with dispersion span 0.43 eV, or 19% of r²SCAN+rVV10's value.", "zero_point_term_to_add_eV": {"r²SCAN+rVV10": -0.05}}, {"quantity": "largest rise", "definition": "Each method's own largest rise from one state to a later one, between the reactants and the products, among the states that it calculated. In r²SCAN+rVV10 it's from the path's start to the saddle.", "eV": {"r²SCAN+rVV10": 3.05, "CCSD(T) on a cluster": null, "HSE06-D3(BJ)": 3.41, "rev-vdW-DF2": 2.99, "RPBE": 3.19, "ωB97M-V on a cluster": null}, "agreement": "The slab's 3 methods with dispersion span 0.42 eV, or 14% of r²SCAN+rVV10's value.", "zero_point_term_to_add_eV": {"r²SCAN+rVV10": -0.05}}, {"quantity": "adsorption energy", "definition": "The energy of the path's start less that of the reactants apart. It's negative where the gas binds, before it reacts. Only places near the reacting sites were searched.", "eV": {"r²SCAN+rVV10": -0.44, "CCSD(T) on a cluster": -0.42, "HSE06-D3(BJ)": -0.44, "rev-vdW-DF2": -0.43, "RPBE": 0.04, "ωB97M-V on a cluster": -0.44}, "agreement": "The slab's 3 methods with dispersion agree on the sign, and span 0.01 eV, or 2% of r²SCAN+rVV10's value. RPBE, without dispersion, has the opposite sign to r²SCAN+rVV10.", "zero_point_term_to_add_eV": {"r²SCAN+rVV10": 0.01}}, {"quantity": "reaction energy", "definition": "The energy of the path's end less that of the reactants apart. It's negative where the step releases energy. The product is the minimum in which this path ends, and may not be the lowest.", "eV": {"r²SCAN+rVV10": 0.38, "CCSD(T) on a cluster": 0.5, "HSE06-D3(BJ)": 0.43, "rev-vdW-DF2": 0.44, "RPBE": 1.01, "ωB97M-V on a cluster": 0.45}, "agreement": "The slab's 3 methods with dispersion agree on the sign, and span 0.06 eV, or 16% of r²SCAN+rVV10's value. RPBE, without dispersion, has the same sign as r²SCAN+rVV10.", "zero_point_term_to_add_eV": {"r²SCAN+rVV10": 0.01}}, {"quantity": "reaction energy to the lowest product found", "definition": "The same equation's energy, to the lowest product of a separate search over sites and conformers, which a learned potential proposed and DFT relaxed. No path to that product was calculated. This case's series take this value. Its route or site: directly. In it O68 is bonded to Si62 and Cl102; Si79 is bonded to F100, O80, O70 and Cl101; Cl101 is bonded to Si79; Cl102 is bonded to O68.", "eV": {"r²SCAN+rVV10": -0.04, "HSE06-D3(BJ)": 0.08, "rev-vdW-DF2": 0.03, "RPBE": 0.77}, "agreement": "The slab's 3 methods with dispersion disagree on the sign, and span 0.12 eV. RPBE, without dispersion, has the opposite sign to r²SCAN+rVV10."}], "rate_constants": {"about": "log₁₀ of rates in s⁻¹ over one saddle at one site, by harmonic transition-state theory. Each takes its method's energies, and r²SCAN+rVV10's quantum vibrations of the atoms that the zero-point terms cover, with those under 50 cm⁻¹ raised to that. The spread is that of the methods with dispersion. It isn't the whole error, since tunnelling, other paths, anharmonic motion and the other atoms' entropy are left out. None is given where a barrier is too low for the theory, or from a molecule that the method binds by under 3kT. They haven't been checked against measurements, and aren't rates of growth or etching.", "tables": [{"of": "From the gas over the saddle. It's for a free site and an ideal gas at 1 Torr, and holds while adsorbed molecules mostly desorb again. None is given where they would mostly fill the site.", "rates": [{"celsius": 25, "log10_per_second": {"r²SCAN+rVV10": -41.2, "HSE06-D3(BJ)": -47.5, "rev-vdW-DF2": -40.5, "RPBE": -51.1}, "spread_in_decades": 7.0}, {"celsius": 250, "log10_per_second": {"r²SCAN+rVV10": -22.2, "HSE06-D3(BJ)": -25.8, "rev-vdW-DF2": -21.8, "RPBE": -27.9}, "spread_in_decades": 4.0}, {"celsius": 600, "log10_per_second": {"r²SCAN+rVV10": -11.9, "HSE06-D3(BJ)": -14.1, "rev-vdW-DF2": -11.7, "RPBE": -15.3}, "spread_in_decades": 2.4}]}, {"of": "From the path's start over the saddle. The molecule can desorb instead, so this doesn't rank gases by how readily they react.", "rates": [{"celsius": 25, "log10_per_second": {"r²SCAN+rVV10": -38.2, "HSE06-D3(BJ)": -44.5, "rev-vdW-DF2": -37.3, "RPBE": null}, "spread_in_decades": 7.2}, {"celsius": 250, "log10_per_second": {"r²SCAN+rVV10": -16.3, "HSE06-D3(BJ)": -19.9, "rev-vdW-DF2": -15.8, "RPBE": null}, "spread_in_decades": 4.1}, {"celsius": 600, "log10_per_second": {"r²SCAN+rVV10": -4.7, "HSE06-D3(BJ)": -6.8, "rev-vdW-DF2": -4.4, "RPBE": null}, "spread_in_decades": 2.4}]}, {"of": "Backwards from the path's end over the saddle.", "rates": [{"celsius": 25, "log10_per_second": {"r²SCAN+rVV10": -24.2, "HSE06-D3(BJ)": -29.6, "rev-vdW-DF2": -22.5, "RPBE": -23.5}, "spread_in_decades": 7.1}, {"celsius": 250, "log10_per_second": {"r²SCAN+rVV10": -8.2, "HSE06-D3(BJ)": -11.3, "rev-vdW-DF2": -7.2, "RPBE": -7.8}, "spread_in_decades": 4.1}, {"celsius": 600, "log10_per_second": {"r²SCAN+rVV10": 0.3, "HSE06-D3(BJ)": -1.5, "rev-vdW-DF2": 0.9, "RPBE": 0.6}, "spread_in_decades": 2.4}]}]}, "notes": ["The path was built on another form of the surface, to which the potential relaxed it. In DFT that lies 0.02 eV below the prepared one, whose place it takes as the reference.", "CCSD(T) on a cluster gave no energy for the saddle. A closed shell or a doublet on the cluster can't stand for the slab's spin.", "ωB97M-V on a cluster gave no energy for the saddle. A closed shell or a doublet on the cluster can't stand for the slab's spin."], "states": {"about": "All of these are r²SCAN+rVV10's, unless a key names another method. An atom's number is its place in the cell, and a bonded neighbour is any atom within about 1.3 times the sum of the covalent radii, which at a saddle can be a mere contact. Energies count from the surface before the step, with any arriving gas far away. An imaginary wavenumber is from DFT's curvature along a direction that the optimiser's model gave, so its size is roughly a lower limit. An atom's moment is that within its Voronoi cell. A slab's gap and edges are those of the whole thin slab at its k-points, surface states and underside included, so they aren't the material's own. Where a molecule has no bound empty level, its LUMO is a state of its box. The dipole is the whole cell's, and is positive where its positive end is on top. Bader's charges are from VASP's smooth valence density, in basins that critic2 found, and in tests lay up to 0.23 e from those of our DFT code (about 6% of Si's, and 10% of H's). ", "in_order": [{"state": "the surface before the step", "is": "a minimum", "lengths_Å": {"Si79–O80": 1.63}, "bonded_neighbours_Å": {"Si79": "F100 1.59, O70 1.60, O80 1.63, O68 1.63", "O80": "Si79 1.63, Si75 1.63"}, "bader_charges_e": {"Si79": 3.25, "O80": -1.61}, "gap_eV": {"r²SCAN+rVV10": 6.3, "HSE06-D3(BJ)": 7.41}, "band_edges_from_the_vacuum_eV": {"r²SCAN+rVV10": {"highest_filled": -8.27, "lowest_empty": -1.97}, "HSE06-D3(BJ)": {"highest_filled": -9.22, "lowest_empty": -1.8}}, "dipole_e_Å": -0.55, "angles_deg": {"Si79–O80–Si75": 116}}, {"state": "the arriving gas", "is": "a molecule of Cl₂", "lengths_Å": {"Cl101–Cl102": 1.99}, "bonded_neighbours_Å": {"Cl101": "Cl102 1.99", "Cl102": "Cl101 1.99"}, "bader_charges_e": {"Cl101": 0.0, "Cl102": 0.0}, "homo_lumo_gap_eV": {"r²SCAN+rVV10": 3.5, "HSE06-D3(BJ)": 4.8}}, {"state": "the path's start", "is": "a minimum", "energy_eV": -0.44, "lengths_Å": {"Si79–Cl101": 4.32, "O80–Cl102": 4.88, "Cl101–Cl102": 2.01, "Si79–O80": 1.63}, "bonded_neighbours_Å": {"Si79": "F100 1.58, O70 1.59, O80 1.63, O68 1.64", "O80": "Si75 1.63, Si79 1.63", "Cl101": "Cl102 2.01", "Cl102": "Cl101 2.01"}, "bader_charges_e": {"Si79": 3.25, "O80": -1.61, "Cl101": -0.03, "Cl102": 0.01, "sum over the atoms from the gas": -0.02}, "gap_eV": {"r²SCAN+rVV10": 3.62, "HSE06-D3(BJ)": 4.93}, "dipole_e_Å": -0.6}, {"state": "the saddle", "is": "a saddle", "energy_eV": 2.6, "lengths_Å": {"Si79–Cl101": 2.14, "O80–Cl102": 2.31, "Cl101–Cl102": 2.59, "Si79–O80": 2.18}, "angles_deg": {"Cl102–Cl101–Si79": 101, "O80–Si79–Cl101": 81, "Cl101–Cl102–O80": 69, "Si79–O80–Cl102": 109}, "bonded_neighbours_Å": {"Si79": "O70 1.61, O68 1.62, O80 2.18, F100 1.63, Cl101 2.14", "O80": "Si75 1.66, Si79 2.18", "Cl101": "Si79 2.14", "Cl102": "none"}, "bader_charges_e": {"Si79": 3.17, "O80": -1.14, "Cl101": -0.46, "Cl102": 0.02, "sum over the atoms from the gas": -0.43}, "moments_muB": {"cell": 2.0, "Cl102": 1.01, "O80": 0.56, "Cl101": 0.37}, "gap_eV": {"r²SCAN+rVV10": 1.33, "HSE06-D3(BJ)": 2.51}, "dipole_e_Å": -0.36}, {"state": "the path's end", "is": "a minimum", "energy_eV": 0.38, "lengths_Å": {"Si79–Cl101": 2.02, "O80–Cl102": 1.69, "Cl101–Cl102": 3.52, "Si79–O80": 3.56}, "bonded_neighbours_Å": {"Si79": "F100 1.58, O70 1.60, O68 1.62, Cl101 2.02", "O80": "Si75 1.65, Cl102 1.69", "Cl101": "Si79 2.02", "Cl102": "O80 1.69"}, "bader_charges_e": {"Si79": 3.18, "O80": -1.04, "Cl101": -0.75, "Cl102": 0.22, "sum over the atoms from the gas": -0.52}, "gap_eV": {"r²SCAN+rVV10": 4.05, "HSE06-D3(BJ)": 5.51}, "dipole_e_Å": -0.52}]}, "structures": {"about": "Positions in Å of the reacting groups and the atoms that hold them, with the vacuum along +z. The minima and saddles are r²SCAN+rVV10's. The slab is periodic in its plane, so two bonded atoms may be printed a cell apart.", "the path's start": "O68 11.71 6.08 13.34; O70 9.74 6.65 15.04; Si75 13.21 8.44 14.36; Si79 11.30 6.44 14.88; O80 12.13 7.76 15.38; F100 11.74 5.22 15.79; Cl101 15.17 6.64 16.81; Cl102 16.93 7.24 16.07", "the saddle": "O68 11.71 6.13 13.24; O70 9.70 6.89 15.00; Si75 13.19 8.40 14.36; Si79 10.99 5.99 14.69; O80 12.05 7.77 15.38; F100 10.28 4.54 14.49; Cl101 12.14 5.11 16.27; Cl102 13.50 7.17 17.08", "the path's end": "O68 11.56 5.93 13.12; O70 9.75 6.53 15.00; Si75 13.15 8.49 14.54; Si79 10.77 5.44 14.44; O80 12.33 8.26 15.96; F100 9.90 4.16 14.09; Cl101 12.07 4.82 15.87; Cl102 13.35 7.80 17.23"}, "notes_on_the_results": {"doubts": ["The total spin changes between the path's start and the saddle. The crossing between the spin states wasn't calculated, and may lie higher or slow the step.", "The total spin changes between the saddle and the path's end. The crossing between the spin states wasn't calculated, and may lie higher or slow the step.", "The single point of the saddle, whose energy is the one used, lies 0.07 eV below the run that made its structure, so the two are probably in different electronic states."]}, "run_times": ["search for the lowest product with the learned potential PET-MAD and D3(BJ), 2 runs (102 atoms): 573 to 620 s each on 16 vCPUs (AMD EPYC).", "search for the step's paths with the learned potential PET-MAD and D3(BJ) (102 atoms): 5,612 s on 16 vCPUs (AMD EPYC).", "starts for a second search with the learned potential PET-MAD and D3(BJ) (102 atoms): 619 s on 8 vCPUs (AMD EPYC).", "searches for saddles and their ends with a learned potential, and not DFT (102 atoms): 215 s on one shared H100.", "first guesses at the step's saddles with the learned potential PET-MAD and D3(BJ) (102 atoms): 509 s on 16 vCPUs (AMD EPYC).", "relaxations with a learned potential, and not DFT (102 atoms): 37 s on one shared H100.", "checks of the proposed structures with the learned potential PET-MAD and D3(BJ) (102 atoms): 70 s on 8 vCPUs (AMD EPYC).", "single points of a molecule or a capped cluster in HSE06-D3(BJ), ωB97M-V, r²SCAN+rVV10, in a triple-zeta basis, in PySCF, 4 runs (2 to 13 atoms): 11 to 79 s each on 8 vCPUs (AMD EPYC, Intel Xeon).", "CCSD(T) of a molecule or a capped cluster in a triple-zeta basis, with MP2 in a quadruple-zeta one, in PySCF, 2 runs (2 to 11 atoms): 8 to 96 s each on 8 vCPUs (AMD EPYC, Intel Xeon).", "CCSD(T) of a molecule or a capped cluster in a triple-zeta basis, with MP2 in a quadruple-zeta one, in PySCF, 2 runs (13 atoms): 339 to 442 s each on 16 vCPUs (AMD EPYC, Intel Xeon)."]}